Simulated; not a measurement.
{"material": "amorphous SiO₂/largely crystalline HfO₂ with an oxide layer of 75% Nb and 25% Ga", "family": "dipole layers between amorphous silica and largely crystalline hafnia", "design": {"dopant": "Ga", "codopant": "Nb", "share": 75}, "added_cations_1e14_per_cm2": {"Ga": 1.81, "Nb": 5.44}, "method": "Learned potentials made this structure. NEP89 quenched the two films, and PET-MAD relaxed them, and then, with every mass set to 25 u, melted the middle of the stack at 5000 K, held it at 3200 K for 4.5 ps, cooled it to 1400 K in 9 ps and then to 100 K, and relaxed it. r²SCAN at 500 eV (PAW, Γ point, dipole correction) then relaxed it for up to 12 steps, towards 0.12 eV/Å. Atoms tagged 0 stayed where the potentials put them, and those tagged 2 moved as one body. The undoped stacks' and crystalline oxides' values were calculated beforehand in the DFT code, with the same PAW files. A threshold shift is the vacuum step of a blank, which is the same stack with a layer of HfO₂, less this stack's.", "check_against_measurements": "This method missed its check: for six elements, differences between mean shifts were 0.32 V off, where 0.25 was allowed and predicting no change gives 0.44. That supports a large change's direction, and not its size. The other quantities are unchecked. No measured shift was compared for Ga. No measured shift was compared for Nb.", "limits": "There is no silicon channel, gate metal or fixed charge, and the layer was put at the interface by hand. The potentials have no explicit long-range electrostatics. PET-MAD's energies favour large dipoles more than r²SCAN's do, so it probably exaggerates differences between layers. The slab's free faces can set its gap. The melt's height is fixed by an assumed volume for each oxide, which the added thickness mostly repeats.", "note": "This is one small glass. Its step scatters from glass to glass by 0.6 to 1.2 V, depending on the layer, so only the mean of many is a prediction. A state's shares are as the DFT code divides it among the atoms, and another division would give other shares.", "zero_of_the_shifts": "The blank only adds HfO₂ to HfO₂, which should shift nothing, yet its vacuum step lies 0.26 ± 0.05 V from that of the stack with no layer, for an unknown cause. So the zero of these shifts is unsure by about that much, and those from the blank were mostly more negative than the measured ones. This layer's mean shift is negative from the blank and positive from the stack with no layer, so the calculation doesn't show which way it moves a threshold.", "threshold_shift_of_all_cells_V": {"mean": -0.053, "standard_error": 0.064, "cells": 125, "mean_from_the_stack_with_no_layer": 0.201}, "r2SCAN": {"vacuum_step_hafnia_less_silica_eV": 0.204, "slab_gap_eV": 2.635, "highest_filled_state_shares": {"O": 0.93, "Si": 0.0, "Hf": 0.04, "Nb": 0.01, "Ga": 0.02}, "lowest_empty_state_shares": {"O": 0.32, "Si": 0.02, "Hf": 0.02, "Nb": 0.64, "Ga": 0.0}, "threshold_shift_V": -1.499, "largest_force_left_eV_per_angstrom": 0.103, "dopants": {"Ga": {"effective_coordination_number": 3.83, "oxygen_bond_angstrom": 1.849, "share_of_its_oxygens_on_Si": 0.43, "share_of_its_oxygens_on_Hf": 0.29}, "Nb": {"effective_coordination_number": 4.48, "oxygen_bond_angstrom": 1.909, "share_of_its_oxygens_on_Si": 0.3, "share_of_its_oxygens_on_Hf": 0.59}}, "Si_O_Si_bridges": 42, "oxygens_on_one_Si": 11, "O_O_bonds": 0}, "structure_from_the_learned_potentials": {"cell_angstrom": [10.5, 10.5, 29.0], "elements": "O O Si O O O O Si O O O Si O O O Si O Si Si O O O O O O O Si O Si Si O O O Si O O Si O Si O Si O O O O Si O O Si O Si O O O O Si O O Si O O Si Si O O Si Si O Si Si O O O O Hf O O O O O O O O O Hf Hf O Hf Hf O O Hf O Hf O O O Hf O Hf Hf O O O O O O Hf Hf O O O Hf Hf O O Hf O Hf O O Hf O O O Hf O O O O Hf Hf O Hf O O O Hf O O O O Hf Hf Nb Ga Nb Nb O O O O Nb O O Nb O O O O O O O O O Ga Nb O O O", "tags": "10001001100001100100101100100110101011111001100111110011100001001111001122121112221222121112211211212121222122111212121122221221111222112111212111111111111111111111111111", "positions_angstrom": [[6.598, 9.041, 9.706], [10.329, 9.98, 5.321], [3.38, 1.358, 6.024], [6.757, 5.049, 8.218], [0.516, 9.136, 9.957], [6.169, 8.656, 5.521], [4.841, 9.188, 7.703], [4.446, 9.781, 12.109], [7.574, 7.957, 14.162], [3.032, 5.545, 5.096], [8.821, 7.913, 5.397], [7.364, 7.682, 6.064], [7.902, 3.769, 6.249], [7.815, 6.769, 10.094], [3.282, 2.209, 10.293], [0.332, 0.782, 6.139], [10.494, 8.426, 7.429], [4.215, 2.079, 9.008], [10.331, 9.633, 8.518], [9.469, 2.91, 8.245], [8.928, 4.467, 10.403], [4.723, 3.605, 8.845], [5.317, 6.607, 9.244], [5.35, 0.898, 9.196], [10.488, 4.592, 6.541], [1.016, 7.548, 5.13], [10.051, 3.676, 9.538], [3.54, 8.05, 5.758], [9.413, 3.357, 6.684], [6.807, 9.381, 14.08], [9.771, 1.637, 12.794], [0.295, 0.471, 7.743], [0.081, 2.435, 10.408], [10.304, 8.426, 5.799], [5.869, 9.307, 12.714], [1.853, 0.997, 5.704], [0.018, 8.654, 11.513], [7.514, 0.788, 11.068], [3.327, 2.086, 11.925], [7.772, 5.814, 12.523], [0.394, 2.497, 11.984], [9.912, 2.078, 5.817], [6.963, 6.157, 5.761], [6.308, 4.657, 10.731], [0.763, 4.656, 9.014], [3.625, 4.202, 5.862], [1.872, 6.428, 7.261], [0.232, 7.063, 11.894], [6.774, 7.416, 9.074], [4.237, 9.384, 10.499], [5.591, 4.91, 9.315], [1.772, 1.71, 12.239], [3.558, 1.579, 7.631], [3.666, 2.724, 5.172], [9.032, 1.247, 15.721], [5.129, 9.8, 9.212], [4.374, 0.88, 12.188], [4.324, 0.111, 5.557], [2.386, 6.914, 5.778], [5.187, 4.408, 6.23], [7.48, 7.823, 7.664], [8.048, 9.948, 10.399], [4.714, 9.126, 6.102], [2.556, 3.998, 7.086], [0.621, 9.488, 12.79], [7.755, 5.401, 10.989], [7.878, 6.397, 14.032], [9.497, 3.706, 16.428], [6.7, 4.818, 6.607], [1.29, 4.928, 7.497], [8.886, 8.995, 11.387], [8.804, 10.037, 8.974], [6.387, 5.676, 23.84], [1.137, 8.43, 22.079], [2.66, 3.343, 18.498], [1.129, 5.702, 21.888], [0.918, 7.456, 18.158], [4.778, 9.191, 18.188], [4.707, 4.316, 18.26], [4.641, 8.432, 22.067], [4.64, 0.456, 21.882], [6.387, 0.426, 23.835], [1.124, 4.689, 18.279], [2.885, 5.677, 23.834], [9.89, 9.55, 22.377], [8.135, 1.713, 23.472], [2.911, 4.681, 20.215], [8.136, 6.962, 23.469], [1.137, 0.79, 19.728], [3.084, 0.302, 17.762], [5.534, 6.629, 17.624], [4.637, 1.714, 23.466], [4.636, 3.18, 22.077], [4.599, 0.45, 19.596], [6.358, 4.509, 20.26], [9.887, 8.114, 23.904], [7.987, 4.529, 18.409], [8.139, 0.688, 19.777], [6.385, 8.117, 23.891], [4.72, 5.829, 19.688], [4.637, 6.966, 23.461], [9.952, 7.159, 20.172], [6.385, 2.867, 23.901], [6.284, 1.724, 20.047], [1.133, 3.177, 22.076], [9.884, 5.672, 23.84], [8.143, 8.426, 22.079], [2.803, 3.148, 14.811], [9.882, 4.296, 22.369], [9.884, 2.865, 23.897], [6.398, 7.056, 20.03], [9.833, 9.75, 20.291], [8.186, 5.865, 19.816], [2.883, 4.298, 22.369], [1.681, 7.095, 14.161], [2.89, 8.116, 23.89], [2.612, 8.796, 18.188], [9.89, 0.424, 23.848], [9.816, 3.354, 18.334], [9.865, 1.769, 20.051], [2.884, 2.866, 23.896], [2.89, 9.549, 22.366], [8.142, 0.451, 21.891], [4.638, 5.702, 21.884], [9.894, 4.616, 20.173], [1.135, 1.713, 23.468], [2.891, 0.425, 23.833], [3.106, 7.076, 19.335], [2.835, 9.738, 20.129], [6.38, 9.72, 20.164], [6.482, 3.114, 18.599], [6.387, 4.298, 22.371], [8.133, 3.173, 22.077], [1.134, 6.964, 23.468], [1.145, 1.784, 14.81], [8.16, 2.025, 18.253], [8.134, 5.701, 21.888], [1.23, 6.015, 19.723], [5.922, 9.716, 15.416], [3.058, 1.855, 19.866], [1.132, 0.455, 21.888], [1.015, 2.17, 18.259], [6.393, 9.549, 22.366], [6.579, 8.37, 18.552], [0.486, 5.685, 13.411], [8.118, 2.967, 15.535], [10.246, 0.643, 14.572], [9.852, 8.495, 18.796], [4.143, 4.934, 15.304], [0.341, 4.096, 12.319], [6.485, 3.452, 16.472], [5.396, 1.289, 17.721], [5.566, 5.152, 16.338], [3.887, 1.208, 15.028], [0.782, 9.848, 18.304], [4.469, 0.231, 16.409], [3.136, 3.017, 16.686], [3.052, 8.948, 15.989], [0.472, 9.561, 15.334], [1.449, 4.631, 14.547], [8.23, 9.682, 18.332], [3.305, 9.134, 13.03], [8.371, 7.254, 18.236], [9.444, 6.059, 14.381], [6.899, 5.702, 15.092], [7.831, 1.485, 12.76], [1.992, 8.836, 14.381], [3.662, 3.279, 12.918], [7.471, 2.879, 13.814], [7.994, 10.439, 13.776]]}, "structure_after_r2SCAN": {"cell_angstrom": [10.5, 10.5, 29.0], "elements": "O O Si O O O O Si O O O Si O O O Si O Si Si O O O O O O O Si O Si Si O O O Si O O Si O Si O Si O O O O Si O O Si O Si O O O O Si O O Si O O Si Si O O Si Si O Si Si O O O O Hf O O O O O O O O O Hf Hf O Hf Hf O O Hf O Hf O O O Hf O Hf Hf O O O O O O Hf Hf O O O Hf Hf O O Hf O Hf O O Hf O O O Hf O O O O Hf Hf O Hf O O O Hf O O O O Hf Hf Nb Ga Nb Nb O O O O Nb O O Nb O O O O O O O O O Ga Nb O O O", "tags": "10001001100001100100101100100110101011111001100111110011100001001111001122121112221222121112211211212121222122111212121122221221111222112111212111111111111111111111111111", "positions_angstrom": [[6.584, 9.019, 9.673], [10.329, 9.98, 5.321], [3.38, 1.358, 6.024], [6.757, 5.049, 8.218], [0.494, 9.104, 9.935], [6.169, 8.656, 5.521], [4.841, 9.188, 7.703], [4.398, 9.676, 12.012], [7.553, 7.888, 14.118], [3.032, 5.545, 5.096], [8.821, 7.913, 5.397], [7.364, 7.682, 6.064], [7.902, 3.769, 6.249], [7.815, 6.735, 10.059], [3.248, 2.162, 10.244], [0.332, 0.782, 6.139], [10.494, 8.426, 7.429], [4.227, 2.072, 8.998], [10.331, 9.633, 8.518], [9.469, 2.91, 8.245], [8.943, 4.425, 10.364], [4.723, 3.605, 8.845], [5.304, 6.59, 9.235], [5.361, 0.892, 9.175], [10.488, 4.592, 6.541], [1.016, 7.548, 5.13], [10.088, 3.642, 9.538], [3.54, 8.05, 5.758], [9.413, 3.357, 6.684], [6.737, 9.276, 13.947], [9.74, 1.478, 12.649], [0.295, 0.471, 7.743], [0.128, 2.364, 10.342], [10.304, 8.426, 5.799], [5.808, 9.134, 12.581], [1.853, 0.997, 5.704], [-0.053, 8.544, 11.449], [7.482, 0.764, 10.93], [3.329, 1.982, 11.864], [7.857, 5.771, 12.479], [0.385, 2.381, 11.932], [9.912, 2.078, 5.817], [6.963, 6.157, 5.761], [6.331, 4.636, 10.718], [0.789, 4.635, 9.013], [3.625, 4.202, 5.862], [1.872, 6.428, 7.261], [0.115, 6.958, 11.802], [6.764, 7.393, 9.065], [4.187, 9.32, 10.397], [5.593, 4.904, 9.321], [1.777, 1.611, 12.21], [3.558, 1.579, 7.631], [3.666, 2.724, 5.172], [8.906, 1.081, 15.545], [5.127, 9.798, 9.19], [4.389, 0.78, 12.072], [4.324, 0.111, 5.557], [2.386, 6.914, 5.778], [5.187, 4.408, 6.23], [7.48, 7.823, 7.664], [8.026, 9.909, 10.322], [4.714, 9.126, 6.102], [2.556, 3.998, 7.086], [0.542, 9.388, 12.716], [7.788, 5.367, 10.958], [7.872, 6.328, 14.0], [9.459, 3.556, 16.179], [6.7, 4.818, 6.607], [1.29, 4.928, 7.497], [8.834, 8.937, 11.302], [8.787, 10.01, 8.904], [6.324, 5.447, 23.539], [1.074, 8.201, 21.779], [2.609, 3.143, 18.255], [1.065, 5.473, 21.587], [0.859, 7.245, 17.876], [4.703, 9.053, 17.915], [4.64, 4.146, 17.991], [4.577, 8.203, 21.767], [4.576, 0.228, 21.582], [6.324, 0.197, 23.535], [1.092, 4.488, 17.977], [2.821, 5.448, 23.533], [9.826, 9.321, 22.076], [8.072, 1.484, 23.172], [2.846, 4.473, 19.925], [8.072, 6.732, 23.169], [1.094, 0.581, 19.439], [2.957, 0.123, 17.526], [5.426, 6.477, 17.351], [4.574, 1.485, 23.166], [4.572, 2.951, 21.776], [4.549, 0.257, 19.364], [6.286, 4.313, 19.97], [9.823, 7.885, 23.604], [7.908, 4.337, 18.122], [8.076, 0.47, 19.481], [6.321, 7.888, 23.591], [4.656, 5.646, 19.434], [4.573, 6.738, 23.16], [9.873, 6.941, 19.867], [6.321, 2.638, 23.6], [6.234, 1.522, 19.792], [1.069, 2.948, 21.776], [9.82, 5.444, 23.539], [8.079, 8.198, 21.779], [2.704, 2.973, 14.656], [9.819, 4.067, 22.069], [9.82, 2.636, 23.597], [6.328, 6.868, 19.732], [9.744, 9.516, 19.989], [8.105, 5.669, 19.521], [2.82, 4.069, 22.069], [1.683, 6.951, 13.953], [2.827, 7.887, 23.59], [2.545, 8.577, 17.948], [9.827, 0.195, 23.548], [9.759, 3.144, 18.084], [9.81, 1.543, 19.743], [2.821, 2.637, 23.596], [2.826, 9.32, 22.065], [8.079, 0.222, 21.591], [4.574, 5.472, 21.584], [9.839, 4.406, 19.863], [1.072, 1.484, 23.168], [2.828, 0.196, 23.533], [3.036, 6.876, 19.086], [2.774, 9.534, 19.853], [6.335, 9.513, 19.863], [6.408, 2.915, 18.344], [6.323, 4.069, 22.07], [8.07, 2.944, 21.776], [1.07, 6.734, 23.168], [1.002, 1.672, 14.706], [8.084, 1.837, 17.984], [8.071, 5.472, 21.587], [1.158, 5.801, 19.428], [5.832, 9.616, 15.252], [3.005, 1.659, 19.607], [1.069, 0.226, 21.587], [0.974, 1.98, 17.988], [6.33, 9.32, 22.065], [6.502, 8.187, 18.251], [0.419, 5.564, 13.387], [8.042, 2.84, 15.354], [10.16, 0.478, 14.447], [9.779, 8.282, 18.498], [4.009, 4.79, 15.11], [0.31, 3.972, 12.268], [6.385, 3.266, 16.213], [5.288, 1.15, 17.499], [5.45, 4.975, 16.122], [3.652, 0.928, 14.736], [0.718, 9.634, 18.04], [4.326, 0.106, 16.204], [3.186, 2.732, 16.468], [3.013, 8.74, 15.799], [0.433, 9.41, 15.219], [1.335, 4.5, 14.527], [8.171, 9.488, 18.009], [3.215, 9.029, 12.857], [8.285, 7.055, 17.944], [9.427, 6.023, 14.413], [6.813, 5.576, 14.922], [7.791, 1.414, 12.622], [1.932, 8.708, 14.23], [3.672, 3.186, 12.834], [7.466, 2.842, 13.611], [7.894, 10.345, 13.592]]}, "run_times": ["melt and quench of 2 cells with the learned potential PET-MAD, 64 runs (170 atoms): 2,083 to 6,668 s each on 4 vCPUs (AMD EPYC, Intel Xeon).", "r²SCAN relaxation, 128 runs (170 atoms): 102 to 1,479 s each on 16 vCPUs (AMD EPYC, Intel Xeon).", "HSE06 single point, 4 runs (170 atoms): 487 to 857 s each on 16 vCPUs (AMD EPYC, Intel Xeon)."]}